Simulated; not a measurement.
{"formula": "Mg2TiGa", "space_group": "P4/mmm", "property": "optical response and colour of a metal", "method": {"name": "r²SCAN", "program": "dft", "known_error": "In our tests on 21 metals, its reflectance near 633 nm missed the measured one by 4 percentage points in the median, but by 19 to 28 in copper, TiN and AuAl₂, and in an earlier test by 38 in VN."}, "notes": ["The spectrum is that of independent particles, without local fields or spin–orbit coupling. The free electrons' damping isn't calculated, but taken as 0.1 eV. The transitions between bands are smeared by 0.1 eV, and their lifetimes, which would smooth peaks and dips, are left out.", "A reflectance is a flat surface's at normal incidence, and the colour is that of its mirror reflection in daylight. They and ε are means over polarisations. The film is free-standing and has that mean ε, and the sunlight is AM1.5G. The sphere is far smaller than the wavelength, and a value for a range is a mean over photon energy. The dip is the lowest clear local minimum from 390 to 750 nm, and its place is only rough.", "These are the figures of the magnetic order that is given, and can change much with that order. The plasma energy and colour can be far off if the moments are false.", "The lowest plasmon is taken as the first energy at which ε₁ rises through zero with an ε₂ under 2, or under 5 if that zero is sharp. The strongest peak of energy loss can lie far higher. Over 8 eV ε₁ often grazes zero, so the plasmon can be many eV wide, and another zero could have counted. Its energy hasn't been tested against measurement.", "The remaining notes are on the crystal's structure and ground state.", "r²SCAN can give a metal moments that are too large, or that the real one lacks, and can choose the wrong order."], "values": {"unscreened_plasma_energy_of_free_electrons_eV": 2.5, "least_unscreened_plasma_energy_over_polarisations_eV": 1.54, "polarisation_of_plasmon_and_onset": "across c", "lowest_plasmon_eV": 13.95, "interband_onset_eV": null, "reflectance_percent": {"450 nm": 47, "550 nm": 58, "633 nm": 57, "650 nm": 56}, "permittivity_at_633_nm": {"ε1": 3.8, "ε2": 26}, "dip_in_reflectance": {"wavelength_nm": 390, "reflectance_percent": 43}, "interband_ε2": {"0.5 eV": 18, "0.75 eV": 23, "1 eV": 25, "1.25 eV": 32, "1.5 eV": 30, "2 eV": 26, "3 eV": 12, "5 eV": 11}, "colour_CIELAB": {"L*": 80, "a*": -5, "b*": 9, "C*": 10}, "sunlight_absorbed_by_an_opaque_piece_percent": 45, "daylight_through_a_10_nm_film_percent": 19, "width_of_hyperbolic_range_eV": 0.0, "absorption_of_a_small_sphere_in_water_um2_per_um3": {"400 to 700 nm": 15, "700 to 1350 nm": 3.5}, "mean_interband_ε2_from_800_to_2500_nm": 26}, "structure": {"cell": {"a": 4.105, "c": 4.27}, "sites": [["Mg", "2e", 0, 0.5, 0.5], ["Ti", "1a", 0, 0, 0], ["Ga", "1c", 0.5, 0.5, 0]], "relaxed_in": "r²SCAN", "starting_structure": "a calculated one from the Alexandria database"}, "ground_state": {"method": "r²SCAN", "program": "dft", "energy_above_hull_meV_per_atom": 85, "magnetic_order": "antiferromagnetic"}, "notes_on_the_results": {"notes": ["The free electrons' plasma energy is 2.50 eV (2.9 across c and 1.5 along c). The plasmon is given for light polarised across c, where the crystal conducts best. That polarisation's ε₁ first rises through zero at 0.49 eV, but with an ε₂ of 30 that is too damped to count as a plasmon. The lowest zero that is sharp, or has little loss, is the plasmon at 13.95 eV.", "Up to 8 eV, the mean ε₂ of the transitions between bands has local peaks of 31 at 1.3 eV and 16 at 4.2 eV. For light polarised across c, the ε₂ of the transitions between bands is already over 1 at 0.3 eV, the lowest energy that is looked at, so no onset is given. A clear window, in which it stays under 1 just above the plasmon, is looked for only where the plasmon lies under 5 eV.", "At 633 nm, by axis, ε is −0.88 + 26i across c and 13 + 27i along c. Depending on the polarisation, it reflects 58% across c and 54% along c, a contrast of 5 points by the unrounded values.", "The absorption of a small sphere of it in water has no strong, clear peak between 0.5 and 5 eV, but rises to 48 μm² per μm³ by 5 eV. The sphere's plasmon needs ε₁ near −3.5 and a small ε₂.", "From 3.61 eV to 4.24 eV, ε₁ is negative for one polarisation and positive for another, and that is the widest of several such stretches. But to count as hyperbolic it has to be larger in size than ε₂ in both, and no such range is 0.05 eV wide. Within that stretch it comes nearest at 3.92 eV, where ε is 2.2 + 13i across c and −3.0 + 17i along c."]}, "run_times": {"this_property": ["r²SCAN single point with independent-particle optics (8 atoms, 576 k-points, 101 bands, k·p interpolation between the k-points, spin-polarised): 1.7 min on 4 vCPUs (AMD EPYC)."]}}